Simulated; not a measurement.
{"formula": "BaRhO2", "space_group": "Cmcm", "property": "magnetic ground state among collinear orders", "method": {"name": "r²SCAN", "program": "our DFT code", "known_error": "On oxides and halides that come out as metals without a U in our tests, it told rightly whether a magnet has a net moment or is an antiferromagnet in 25 of 44, and gave moments to 32 of 38 that have no magnetic order. Its competing phases and elements may have used any of our builds. Put on one zero, their energies agreed within 0.13 meV per atom in nine of ten, but about one magnetic run in fifty ended in another state."}, "notes": ["The moments are spins alone, and a site's is that within a sphere whose radius is about 0.4 of its atom's shortest bond.", "Without a U, r²SCAN can turn an insulating oxide or halide with moments into a metal.", "r²SCAN can give a metal moments that are too large, or that the real one lacks, and can choose the wrong order."], "caution": "Some of these results are doubtful; see the notes after them.", "structure": {"cell": {"a": 5.765, "b": 9.348, "c": 5.019}, "sites": [["Ba", "4c", 0, 0.3472, 0.25], ["Rh", "4a", 0, 0, 0], ["O", "8g", 0.2304, 0.0921, 0.25]], "relaxed_in": "r²SCAN", "starting_structure": "a calculated one from the Alexandria database"}, "values": {"magnetic_order": "antiferromagnetic", "kind_of_order_is_decided_in_this_method": false, "net_moment_μB_per_formula_unit": 0.0, "site_moments_μB": {"Rh": [0.22, -0.22], "O": [0.07, -0.07]}, "list_of_orders": [{"order": "the ground state's order (spins opposed in none of the Rh–Rh pairs at 2.51 Å and 3/4 at 5.49 Å)", "energy_meV_per_magnetic_atom": -1.3}, {"order": "spins opposed in none of the Rh–Rh pairs at 2.51 Å and all at 5.49 Å", "energy_meV_per_magnetic_atom": -0.8}, {"order": "parallel spins", "energy_meV_per_magnetic_atom": 0}, {"order": "spins opposed in half of the Rh–Rh pairs at 2.51 Å and none at 5.49 Å (0.2 μB on only half of the Rh)", "energy_meV_per_magnetic_atom": 12.3}]}, "ground_state": {"method": "r²SCAN", "program": "our DFT code", "energy_above_hull_meV_per_atom": 7}, "repeats": [{"of": "relaxation and ground state", "report": ["VASP relaxed BaRhO₂ again in r²SCAN, from our DFT code's structure but with its own starting spins, with VASP's own PAW files and energies of the elements. Our DFT code's values are in brackets.", "It has space group Cmcm, with a = 5.767 Å (5.765 Å), b = 9.351 Å (9.348 Å), c = 5.020 Å (5.019 Å).", "Formation energy: −1.900 eV per atom (−1.892).", "Volume: 16.92 Å³ per atom (16.91).", "Gap: 0.00 eV (0.00).", "Net moment: 0.36 μB per formula unit (0.00).", "Largest site moment: 0.19 μB (0.22).", "Magnetism: undecided, since the lowest states are too close to rank with confidence. One has opposed spins and no net moment, and the results here are for another, which is ferromagnetic, with a net moment of 0.36 μB per formula unit (μ₀M = 0.062 T). The moments within atomic spheres, whose radii are about 0.4 of each atom's shortest bond and so grow with it, are Rh 0.19, O 0.06 μB.", "No state is clearly lower than this one, of those found from 11 collinear starts. On the structure relaxed from parallel spins, rougher runs with fewer k-points give the states these energies in meV per Rh, by the share of Rh–Rh pairs that are opposed: none at 2.51 Å and 3/4 at 5.49 Å, −4.3; none at 2.51 Å and all at 5.49 Å, −2.9; none at 2.51 Å and half at 5.49 Å, −1.8; parallel, 0. With each relaxed and with the full k-points, the best other state lies 1.7 meV per Rh lower. That is within these runs' error, and here parallel spins are shown. The list leaves out further states, from +6.1 up."], "run_times": {"this_calculation": ["VASP, r²SCAN single point, 13 runs (light settings): from 88 s (8 atoms, 150 k-points) to 14 min (16 atoms, 96 k-points, spin-polarised) on 4 vCPUs, summing to 76 min.", "VASP, r²SCAN single point, 7 runs (spin-polarised): from 3.6 min (8 atoms, 360 k-points) to 26 min (32 atoms, 64 k-points, light settings) on 16 vCPUs (AMD EPYC), summing to 67 min.", "VASP, r²SCAN single point (32 atoms, 112 k-points, spin-polarised): 39 min on 32 vCPUs (AMD EPYC).", "The learned potential PET-OMat, finite-difference Hessian to precondition DFT's relaxation, 5 runs: from 8 s (8 atoms) to 11 s (32 atoms) on 4 vCPUs (AMD EPYC), summing to 47 s.", "VASP, r²SCAN relaxation, 3 runs (8 atoms, spin-polarised, 2 steps): from 5.5 min (150 k-points) to 6.8 min (448 k-points) on 16 vCPUs (AMD EPYC), summing to 19 min.", "VASP, r²SCAN relaxation, 2 runs (spin-polarised, 2 steps): 8.5 min (16 atoms, 224 k-points) and 79 min (32 atoms, 112 k-points) on 32 vCPUs (AMD EPYC).", "VASP, r²SCAN single point with band energies (8 atoms, 448 k-points, bands at 171 k-points, spin-polarised): 8.7 min on 16 vCPUs (AMD EPYC).", "Together these used 97 vCPU-hours."]}}], "notes_on_the_results": {"notes": ["By their coarse meshes of k-points, the list's energies can be several meV off.", "The magnetic order is undecided, since the lowest states are too close to rank with confidence. One of them has a net moment of 0.4 μB per formula unit, and the values are for another. Spins are parallel out to 5.02 Å, and opposed in 3/4 of the Rh–Rh pairs at 5.49 Å and in half at 5.77 Å.", "This is the lowest state found from 11 collinear starts. The list's distances and energies, per Rh, are from rougher runs with fewer k-points, on the structure relaxed from parallel spins. With the full k-points, and relaxed only where that promised a gain, this state lies 0.8 meV per Rh below parallel spins. Relaxing this order promised next to no gain, so its structure is the one to which the parallel start relaxed. The list leaves out the state without moments, which lies at +16.9."]}}